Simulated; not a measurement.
{"formula": "BiCuP2Se6", "space_group": "R-3", "property": "effective masses", "method": {"name": "r²SCAN+rVV10 without spin–orbit coupling or phonons, as the bare bands' conductivity masses, averaged over each edge's carriers at 300 K", "program": "The DFT code and BoltzTraP2 26.3.1", "known_error": "Without spin–orbit coupling, masses in compounds of Tl, Pb, Bi, Po or At can be far off, and in our tests on two lead chalcogenides were about four times the measured ones or more."}, "notes": ["A carrier's mass is the harmonic mean over directions.", "The distance to the next band is the least at one k-point, among the states within 0.1 eV of the edge.", "Spin–orbit coupling on its heavy atoms can change the masses markedly.", "Values are capped at 50 mₑ. A heavier mass is only rough, and the interpolation's noise can make it far too light.", "Coordinates of k are in the reciprocal axes of the conventional cell.", "The remaining notes are on the crystal's structure and ground state.", "r²SCAN+rVV10 puts Cu's and Ag's filled d levels too high, so such a compound's gap is typically 0.6 to 1.1 eV too narrow, and can close.", "With spin–orbit coupling a gap in r²SCAN+rVV10 is usually too narrow, so it needn't be nearer the real one than the gap without."], "caution": "The crystal's structure or ground state is in some doubt; see the notes after the results.", "structure": {"cell": {"a": 6.566, "c": 80.957}, "sites": [["Bi", "6c", 0, 0, 0.0454], ["Bi", "6c", 0, 0, 0.2047], ["Cu", "6c", 0, 0, 0.3585], ["Cu", "6c", 0, 0, 0.4423], ["P", "6c", 0, 0, 0.1117], ["P", "6c", 0, 0, 0.1397], ["P", "6c", 0, 0, 0.2769], ["P", "6c", 0, 0, 0.3049], ["Se", "18f", 0.0198, 0.3405, 0.7695], ["Se", "18f", 0.0088, 0.3833, 0.1864], ["Se", "18f", 0.0156, 0.3278, 0.6861], ["Se", "18f", 0.0119, 0.6233, 0.0634]], "relaxed_in": "r²SCAN+rVV10", "starting_structure": "a measured one from the Crystallography Open Database"}, "values": {"electron_mass_mₑ": 0.24, "electron_masses_by_direction_mₑ": {"in the ab plane": 0.16, "along c": 11}, "electron_density_of_states_mass_mₑ": 0.33, "effective_density_of_conduction_states_at_300_K_per_cm3": 4.8e+18, "conduction_bottom_at": "Γ", "distance_to_the_next_conduction_band_eV": 0.11, "hole_mass_mₑ": 2.7, "hole_masses_by_direction_mₑ": {"in the ab plane": 1.8, "along c": "over 50"}, "hole_density_of_states_mass_mₑ": 5.6, "effective_density_of_valence_states_at_300_K_per_cm3": 3.3e+20, "valence_top_at": "near k = (0.2, 0.06, 0.88)", "distance_to_the_next_valence_band_eV": 0.0}, "ground_state": {"method": "r²SCAN+rVV10", "program": "dft", "energy_above_hull_meV_per_atom": 6, "magnetic_order": "none"}, "notes_on_the_results": {"notes": ["Holes, whose edge lies at a point near k = (0.2, 0.06, 0.88): 1.82 mₑ in the ab plane and 580 along c, with a harmonic mean of 2.73. Their density-of-states mass, with all bands and valleys, is 5.60 mₑ. At the edge's own wavevector, the next band lies 0.10 eV lower. Among the states within 0.1 eV of the edge, that vertical distance falls to zero.", "The remaining notes are on the crystal's structure and ground state.", "The crystal's relaxation moved far from the starting structure.", "The ground state's band edges weren't searched for again with spin–orbit coupling, so its gap with that may be too wide."]}, "run_times": {"this_property": ["r²SCAN+rVV10 single point with band energies, 7 runs (40 atoms, 16 k-points): from 11 s (bands at 1 k-point) to 3.0 min (bands at 320 k-points) on 16 vCPUs (AMD EPYC), summing to 11 min.", "BoltzTraP2, band interpolation and Boltzmann transport (40 atoms, 12 bands, 351 irreducible k-points): 7 s on 4 vCPUs (AMD EPYC).", "Together these used 3.0 vCPU-hours."]}}